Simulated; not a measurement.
{"formula": "Ca3Rh4Si4", "space_group": "I-43m", "property": "plasma frequency and Fermi velocity", "method": {"name": "r²SCAN", "program": "The DFT code and BoltzTraP2 26.3.1", "known_error": "In our tests on 28 metals, its plasma frequencies missed the measured ones by 13% in the median and were mostly too high, most of all in the magnets Fe and FeSn, at 1.7 and 2.6 times the measured."}, "notes": ["BoltzTraP2 interpolated the bands from 120 irreducible k-points. The sums over the Fermi surface are at 300 K, without spin–orbit coupling. The plasma frequency is Drude's, unscreened. All electrons are taken to have one mean free path λ, which isn't calculated. Correlations that make electrons heavier are left out."], "structure": {"cell": {"a": 7.405}, "sites": [["Ca", "6b", 0, 0.5, 0.5], ["Rh", "8c", 0.139, 0.139, 0.139], ["Si", "8c", 0.3175, 0.3175, 0.3175]], "relaxed_in": "r²SCAN", "starting_structure": "a calculated one from the Open Quantum Materials Database"}, "values": {"plasma_frequency_eV": 2.51, "rms_fermi_velocity_1e5_m_per_s": 3.46, "resistivity_times_mean_free_path_1e-16_ohm_m2": 28.3}, "ground_state": {"method": "r²SCAN", "program": "dft", "energy_above_hull_meV_per_atom": 13, "magnetic_order": "none"}, "notes_on_the_results": {"notes": ["On their own k-mesh, these sums have 0.37 states per eV and atom at the Fermi level."]}, "run_times": {"this_property": ["r²SCAN single point with band energies, 2 runs (11 atoms, 6×6×6 k-mesh): 15 s (bands at 29 k-points) and 16 s (bands at 47 k-points) on 4 vCPUs (AMD EPYC).", "r²SCAN single point with band energies, 3 runs (11 atoms, 6×6×6 k-mesh): from 13 s (bands at 120 k-points) to 24 s (bands at 320 k-points) on 16 vCPUs (AMD EPYC), summing to 61 s.", "BoltzTraP2, band interpolation and Boltzmann transport, 3 runs (11 atoms, 3 bands): from 3 s (29 irreducible k-points) to 3 s (120 irreducible k-points) on 4 vCPUs (AMD EPYC), summing to 9 s.", "Together these used 19 vCPU-minutes."]}}